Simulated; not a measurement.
{"formula": "CuMg30AlO32", "space_group": "P4/mmm", "property": "lattice thermal conductivity", "of": {"temperature_K": 600}, "method": {"name": "the phonons' Boltzmann equation with three-phonon, four-phonon and isotope scattering, and wave-like tunnelling between branches, on forces from r²SCAN", "program": "The DFT code, phono3py 4.13 and FourPhonon 1.3, with our own scripts for the force constants", "known_error": "In our test of r²SCAN near 300 K on 44 crystals that are bonded in three dimensions, it lay typically 13% above single crystals' measured values and 50% above polycrystals', and one in ten was off by a factor of 2."}, "notes": ["The conductivity is a mean over directions, for the perfect lattice as it is at 0 K, whether or not that survives to this temperature.", "The force constants were fitted to the forces in 22 randomly displaced supercells, with Born charges found by perturbation theory with r²SCAN.", "The strongest bonds set the cubic forces' share, which says little of a loosely held atom.", "The carriers' medians are weighted by the heat that each mode carries, and that of the free path needn't be the product of the other two. These medians follow whichever modes still carry the heat, so more scattering can raise them.", "Branches are counted from the lowest at each wavevector.", "The phonons' mesh has 125 wavevectors, and a listed mode's share of the heat is that of all its equivalent wavevectors together. The modes nearest Γ also stand for the longer waves that the mesh misses, so their shares, and those of the lowest frequencies, depend on the mesh.", "Tunnelling between branches is in the conductivity, and is left out of the shares of the heat and of the medians.", "This cell is nearly made up of copies of a smaller one, whose branches it folds together, so tunnelling's share isn't settled. In our test, on structures that a learned potential relaxed and with its forces, practically pure MgO, Si and AlN in cells of 16 to 64 atoms got 11 to 25% less conductivity than in their own cells, and up to 22% of it counted as tunnelling, against under 1%.", "The crystal is taken as perfectly ordered, and any mixing of its elements on one kind of site, as in a solid solution, would usually lower the conductivity, and greatly if their masses differ widely.", "Wavevectors q are in the reciprocal axes of the conventional cell.", "The remaining notes are on the crystal's structure and ground state.", "r²SCAN binds monovalent Cu in oxides too weakly against divalent Cu and the metal, by about 0.1 eV for each Cu atom in our test against measurement. So it makes Cu₂O unstable against CuO and Cu, though the real one is stable.", "r²SCAN puts Cu's and Ag's filled d levels too high, so such a compound's gap is typically 0.8 to 1.5 eV too narrow, and can close."], "caution": "The crystal's structure or ground state is in some doubt; see the notes after the results.", "values": {"conductivity_W_per_m_K": 11, "conductivity_by_axis_W_per_m_K": {"a": 11, "b": 11, "c": 10}, "isotopically_pure_conductivity_W_per_m_K": 11, "conductivity_in_100_nm_grains_W_per_m_K": 7.3, "conductivity_by_axis_within_one_100_nm_grain_W_per_m_K": {"a": 7.4, "b": 7.4, "c": 7.0}, "frequency_below_which_heat_is_carried_in_100_nm_grains_cm-1": {"50%": 178, "90%": 407}, "percent_of_heat_by_the_lowest_three_branches_in_100_nm_grains": 28, "lattice_thermal_diffusivity_mm2_per_s": 2.7, "isochoric_heat_capacity_MJ_per_m3_K": 4.11, "heat_carriers": {"median_free_path_nm": 41, "median_speed_km_per_s": 5.9, "median_lifetime_ps": 6.8, "percent_of_heat_capacity_that_carries_half_the_heat": 0.12}, "frequency_below_which_heat_is_carried_cm-1": {"50%": 70, "90%": 335}, "percent_of_heat_by_frequency_cm-1": {"0 to 50": 38, "50 to 100": 19, "100 to 150": 9, "150 to 200": 9, "200 to 250": 8, "250 to 300": 3, "300 to 350": 5, "350 to 400": 3, "400 to 450": 1, "over 450": 4}, "percent_of_heat_by_branch": {"1": 22, "2": 32, "3": 4, "4": 2, "5": 2, "6": 4, "7 to 192": 34}, "modes_that_carry_the_most_heat": [{"branch": 1, "at": "q = (1/5, 0, 0)", "equivalent_wavevectors": 4, "frequency_cm-1": 50, "speed_km_per_s": 6.1, "lifetime_ps": 66, "percent_of_heat": 12.8}, {"branch": 2, "at": "q = (1/5, 0, 0)", "equivalent_wavevectors": 4, "frequency_cm-1": 50, "speed_km_per_s": 6.1, "lifetime_ps": 66, "percent_of_heat": 12.7}, {"branch": 2, "at": "q = (1/5, 0, 1/5)", "equivalent_wavevectors": 8, "frequency_cm-1": 70, "speed_km_per_s": 5.9, "lifetime_ps": 24, "percent_of_heat": 7.7}, {"branch": 1, "at": "q = (0, 0, 1/5)", "equivalent_wavevectors": 2, "frequency_cm-1": 50, "speed_km_per_s": 6.1, "lifetime_ps": 62, "percent_of_heat": 6.0}, {"branch": 2, "at": "q = (0, 0, 1/5)", "equivalent_wavevectors": 2, "frequency_cm-1": 50, "speed_km_per_s": 6.1, "lifetime_ps": 62, "percent_of_heat": 6.0}, {"branch": 2, "at": "q = (1/5, 1/5, 0)", "equivalent_wavevectors": 4, "frequency_cm-1": 70, "speed_km_per_s": 5.7, "lifetime_ps": 28, "percent_of_heat": 4.2}, {"branch": 6, "at": "q = (1/5, 1/5, 1/5)", "equivalent_wavevectors": 8, "frequency_cm-1": 140, "speed_km_per_s": 8.7, "lifetime_ps": 3.1, "percent_of_heat": 1.8}, {"branch": 3, "at": "q = (1/5, 0, 0)", "equivalent_wavevectors": 4, "frequency_cm-1": 70, "speed_km_per_s": 8.6, "lifetime_ps": 4.7, "percent_of_heat": 1.8}], "heat_capacity_weighted_anharmonic_linewidth_percent_of_frequency": 2.4, "cubic_forces_at_classical_thermal_displacements_percent_of_harmonic": 17, "four_phonon_percent_of_heat_carrying_phonons_scattering": 12, "tunnelling_percent_of_conductivity": null}, "structure": {"cell": {"a": 8.395, "c": 8.43}, "sites": [["Cu", "1a", 0, 0, 0], ["Mg", "1c", 0.5, 0.5, 0], ["Mg", "1d", 0.5, 0.5, 0.5], ["Mg", "2e", 0, 0.5, 0.5], ["Mg", "2f", 0, 0.5, 0], ["Mg", "4j", 0.2481, 0.2481, 0], ["Mg", "4k", 0.2501, 0.2501, 0.5], ["Mg", "8s", 0.2481, 0, 0.2468], ["Mg", "8t", 0.2496, 0.5, 0.2489], ["Al", "1b", 0, 0, 0.5], ["O", "2g", 0, 0, 0.2806], ["O", "2h", 0.5, 0.5, 0.2514], ["O", "4i", 0, 0.5, 0.2539], ["O", "4l", 0.2594, 0, 0], ["O", "4m", 0.2391, 0, 0.5], ["O", "4n", 0.251, 0.5, 0], ["O", "4o", 0.2485, 0.5, 0.5], ["O", "8r", 0.2494, 0.2494, 0.2504]], "relaxed_in": "r²SCAN", "starting_structure": "a calculated one from the Materials Project"}, "ground_state": {"method": "r²SCAN", "program": "dft", "energy_above_hull_meV_per_atom": 25, "magnetic_order": "none"}, "notes_on_the_results": {"notes": ["The conductivity would be 12% higher without four-phonon scattering, and unchanged in the relaxation-time approximation.", "Our own correction for the longest sound waves, which phono3py's mesh samples poorly, gives 16% of the conductivity.", "The grains' walls are taken to scatter every phonon. The conductivity in grains includes 3.0 W/(m K) of tunnelling, which was calculated again with the walls' scattering added to the modes' widths. The values by axis within one grain include tunnelling.", "Tunnelling isn't calculated again for the mean values without four-phonon scattering and with one isotope of each element, but is held at 3.0 W/(m K).", "By the fitted force constants, the lowest optical mode at Γ is 99 cm⁻¹, moving the atoms mostly along c, with 93% of its kinetic energy on Cu; and the lowest mode of the waves that double the cell, at X, is 93 cm⁻¹, moving the atoms mostly along c, with 91% of its kinetic energy on Cu. A mode can be low because its atoms are heavy, so these shares needn't show which atom is held most loosely.", "A separate calculation of its harmonic spectrum, by frozen waves, found no imaginary mode at its own wavevectors.", "The remaining notes are on the crystal's structure and ground state.", "Learned potentials relaxed some other structures of this formula and put them higher, and DFT didn't calculate them, so one may still be lower."]}, "run_times": {"this_property": ["Drawing of randomly displaced supercells: 5 s on 4 vCPUs (AMD EPYC).", "r²SCAN single point, 26 runs: from 28 s (192 atoms, 4 k-points) to 2.1 min (320 atoms, 2×2×2 k-mesh) on 16 vCPUs, summing to 25 min.", "r²SCAN DFPT permittivity and Born charges with their ground state (64 atoms, 36 k-points, further k-points of its own for the field's response): 92 s on 16 vCPUs (AMD EPYC).", "phono3py and FourPhonon, phonon Boltzmann transport with three-phonon scattering and randomly sampled four-phonon processes, after a fit of force constants to given forces (64 atoms, 125 three-phonon q-points): 16 min on 16 vCPUs (AMD EPYC).", "Together these used 11 vCPU-hours."]}}